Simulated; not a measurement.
{"formula": "SnV4Te8", "space_group": "F-43m", "property": "electric field gradients and quadrupole couplings", "method": {"name": "r²SCAN+rVV10", "program": "dft", "known_error": "In our tests on 74 crystals, none a known magnet or with a U, 83 quadrupole couplings lay typically 10% from the measured ones, but small ones can be far off, and in four salts with nearly degenerate d orbitals Fe's Mössbauer splittings were mostly 1.6 to 3 times too large."}, "notes": ["The gradients are for atoms at rest. Vzz is the tensor's principal value of largest size. A coupling is the size of eQVzz/h, for the isotope's tabulated quadrupole moment Q (Stone, IAEA, INDC(NDS)-0833, 2021). A site's number counts its element's sites in the structure's order.", "Spin–orbit coupling is left out, which can move the gradients at and beside Sn and Te. In our tests it moved some heavy elements' by next to nothing, and Bi's in Bi₂Se₃ by over half.", "The remaining notes are on the crystal's structure and ground state.", "r²SCAN+rVV10 can give a metal moments that are too large, or that the real one lacks, and can choose the wrong order."], "caution": "Some of these results are doubtful; see the notes after them.", "structure": {"cell": {"a": 11.292}, "sites": [["Sn", "4a", 0, 0, 0], ["V", "16e", 0.3917, 0.3917, 0.3917], ["Te", "16e", 0.1418, 0.1418, 0.1418], ["Te", "16e", 0.628, 0.628, 0.628]], "relaxed_in": "r²SCAN+rVV10", "starting_structure": "a calculated one from the Alexandria database"}, "values": {"sites": {"Sn": {"Vzz_1e21_V_per_m2": null}, "V": {"Vzz_1e21_V_per_m2": -2.93, "asymmetry": 0.77, "isotope": "51V", "quadrupole_coupling_size_MHz": 3.68, "highest_NQR_line_MHz": 0.738}, "Te1": {"Vzz_1e21_V_per_m2": 40.4, "asymmetry": 0.07}, "Te2": {"Vzz_1e21_V_per_m2": -12.8, "asymmetry": 0.67}}}, "ground_state": {"method": "r²SCAN+rVV10", "program": "dft", "energy_above_hull_meV_per_atom": 49, "magnetic_order": "ferromagnetic"}, "notes_on_the_results": {"notes": ["In 10²¹ V/m², Vzz comes out as −0.02 (asymmetry 0.00) at Sn. That isn't given as a value, since it changes much with the k-points.", "By Löwdin's projections, V's d orbitals hold 3.83 electrons, and dxy + dx²−y² − (dxz + dyz)/2 − dz² is −0.19, with z along the axis of Vzz. These counts move charge from anions to cations, so they compare only between sites with like neighbours, and to about 0.03 electron. A positive imbalance makes Vzz more positive, but uneven p orbitals, which aren't counted, often outweigh it.", "At Te1 and Te2, a coarser mesh of k-points may change the gradient by up to a quarter, or by 0.04 × 10²¹ V/m² where it is small.", "The gradients are those of the magnetic state, whose order, uneven filling of the orbitals or slight distortion can give a site a gradient or an asymmetry that the structure's symmetry forbids. Where it makes a site's atoms differ, the largest is given. Vzz runs from −2.93 to +2.15 at V and from −12.8 to −8.5 at Te2. An NQR line leaves out the hyperfine field of that order, which would split it.", "The remaining notes are on the crystal's structure and ground state.", "A distortion to a lower symmetry strains the crystal by up to 1.0% and shifts atoms by up to 0.08 Å, which is averaged out in the structure that is given."]}, "run_times": {"this_property": ["r²SCAN+rVV10 single point with electric field gradients, 2 runs (13 atoms, spin-polarised): 73 s (8×8×8 k-mesh) and 89 s (320 k-points) on 16 vCPUs.", "r²SCAN+rVV10 single point (13 atoms, 320 k-points, spin-polarised): 72 s on 16 vCPUs (AMD EPYC).", "Together these used 62 vCPU-minutes."]}}